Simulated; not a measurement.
{"formula": "La3Pd4Al4", "space_group": "I-43m", "property": "orbital make-up of the electronic states", "method": {"name": "r²SCAN, with Löwdin's projections of the states", "program": "our DFT code", "known_error": "In our tests on 61 crystals, our DFT code and VASP agreed within 0.05 eV on a centre and 1 point on a share nine times in ten, but another choice of orbitals often changes a share by 10 to 60% of itself, and typically moves a centre by 0.1 eV, or by 0.3 for an early metal's d and 0.7 for a metal's p."}, "notes": ["Our DFT code projects the states on free atoms' orbitals, made orthogonal by Löwdin's method, and our own script averages over energy, so counts and shares are approximate.", "A shell's centre is the mean energy of the middle 80% of its filled states, over all its element's atoms, and its marks are the means around their 10% and 90% points. Its count includes its share of the bonds, so a formally empty shell has one too.", "Energies are from the Fermi level, and states are counted down to −12 eV, or −17 for La 5d and Al 3p. A shell may have gaps between its marks, so its centre is a mean and needn't be a level. Weight in a distant band can pull a mark far out, and the centre too.", "Densities of states are of both spins, and are converged to about 5%, except beside narrow peaks and in dips. Those at the Fermi level are averaged over about 0.1 eV, so beside a steep edge they take in its tail.", "The rest of the states lies in shells that aren't named, such as most elements' outer s, or in no orbital, as between the atoms. Most metals' empty p shells aren't projected on, so their neighbours' counts and shares take in part of that weight.", "The d shell of La is wide enough to take in part of the neighbours' states, so its weight in the filled states and at the Fermi level can be too high.", "The f shell of La is empty in the free atom, so its count is mixed in from other states, and its weight in the filled states and at the Fermi level depends much on the projection."], "caution": "The crystal's structure or ground state is in some doubt; see the notes after the results.", "values": {"filled_shells": {"La 5d": {"electrons_per_atom": 2.0, "centre_eV": -2.13, "lower_mark_eV": -5.2, "upper_mark_eV": -0.2}, "La 4f": {"electrons_per_atom": 0.2, "centre_eV": -1.8, "lower_mark_eV": -4.1, "upper_mark_eV": -0.1}, "Pd 4d": {"electrons_per_atom": 9.3, "centre_eV": -3.52, "lower_mark_eV": -4.6, "upper_mark_eV": -2.6}, "Al 3p": {"electrons_per_atom": 2.1, "centre_eV": -2.79, "lower_mark_eV": -6.3, "upper_mark_eV": -0.4}}, "states_at_the_fermi_level_per_eV_per_atom": 1.08, "mean_states_per_eV_per_atom_in_ranges_from_the_fermi_level": {"−1.5 to 0 eV": 0.48, "−0.3 to 0 eV": 0.66, "0 to 0.3 eV": 0.79, "0 to 1.5 eV": 0.62}, "shares_at_the_fermi_level_percent": {"La 5d": 44, "Al 3p": 30, "Pd 4d": 10, "La 4f": 4, "the rest": 12}, "states_at_the_fermi_level_per_eV_per_atom_of_its_element": {"La 5d": 1.73, "La 4f": 0.16, "Pd 4d": 0.3, "Al 3p": 0.89}}, "structure": {"cell": {"a": 7.822}, "sites": [["La", "6b", 0, 0.5, 0.5], ["Pd", "8c", 0.1905, 0.1905, 0.1905], ["Al", "8c", 0.3721, 0.3721, 0.3721]], "relaxed_in": "r²SCAN", "starting_structure": "a calculated one from the Alexandria database"}, "ground_state": {"method": "r²SCAN", "program": "our DFT code", "energy_above_hull_meV_per_atom": 89, "magnetic_order": "none"}, "notes_on_the_results": {"notes": ["Within 1.5 eV of the Fermi level the density of states, per eV and atom and averaged over about 0.1 eV, is highest (1.08) at the Fermi level. It stays above half of that from −0.18 to +0.53 eV. Within 1.5 eV of the Fermi level it is lowest (0.23) at +0.70 eV.", "The remaining notes are on the crystal's structure and ground state.", "The crystal lies 89 meV per atom above another structure of this formula, one from Alexandria in space group Immm."]}, "run_times": {"this_property": ["Our DFT code, r²SCAN single point with density of states (11 atoms, 7×7×7 k-mesh, 12×12×12 k-mesh for the density of states): 22 s on 16 vCPUs (Intel Xeon)."]}}